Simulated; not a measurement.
{"formula": "K4NpPu3O12", "space_group": "C2/m", "property": "relaxed structure and formation energy", "method": {"name": "r²SCAN+U (U = 1 eV on Np and 1 eV on Pu)", "program": "dft", "known_error": "On 18 oxides and halides of Np and Pu in our tests, each left out of the fit of its elements' energies, it missed measured formation enthalpies by 0.04 eV per atom on average, but, partly against estimated enthalpies, it put some halides 0.05 to 0.27 too low."}, "notes": ["A learned potential took the relaxation's first steps, and DFT finished it. No distortion of lower symmetry was looked for, except any that an order of spins or orbitals brings, so the crystal may be unstable against one.", "The values with spin–orbit coupling rest on a further run, with no atom moved and the spins started along c. All the others leave it out.", "The hull is built from a list of measured and predicted phases of these elements, in the same method. Most of those were relaxed by a learned potential and then loosely by DFT, which in a few left the potential's cell as it was.", "The energies of the metals with a U, and of O₂, F₂ and Cl₂, each have a shift that is fitted to measured formation enthalpies.", "The density takes Pu's mass number as 244.", "A label such as K1 counts that element's sites, in the structure's order.", "The formation energy is relative to bcc K, Np's fitted energy, Pu's fitted energy and O₂'s fitted energy.", "Our list of phases has no other structure of this formula, so none was compared.", "The moments on neptunium and plutonium are the spins alone, without the orbital moment, which opposes the spin and is usually as large or larger. The real moments on neptunium and plutonium, and their order, may be quite different, or they may vanish.", "Neptunium and plutonium have no stable isotopes, so this crystal is radioactive.", "The formation energy isn't corrected for spin–orbit coupling.", "In our tests on NpO₂ and PuO₂, the gap in r²SCAN+U was 0.9 to 1.4 eV too narrow (against the measured gaps in McCleskey et al., J. Appl. Phys. 113, 013515, 2013).", "With spin–orbit coupling a gap in r²SCAN+U is usually too narrow, so it needn't be nearer the real one than the gap without.", "r²SCAN+U can choose the wrong magnetic order, or give one to a crystal that really has none.", "With a U, an order of the f orbitals can distort a crystal far more than it really does."], "caution": "Some of these results are doubtful; see the notes after them.", "values": {"formation_energy_eV_per_atom": -2.837, "energy_above_hull_meV_per_atom": 41, "band_gap_eV": 1.64, "density_g_per_cm3": 6.99, "volume_Å3_per_atom": 15.64, "magnetic_order": "antiferromagnetic", "kind_of_order_is_decided_in_this_method": true, "net_moment_μB_per_formula_unit": 0.0, "band_gap_with_spin_orbit_eV": 1.25, "dimensions_of_bonding": 3, "is_polar": false, "nearest_neighbours_Å": {"Np–O": 2.05, "Pu–O": 2.08, "K–O": 2.92}, "neighbours": {"K1, K2 and K3": "12 O at 2.92 to 3.13 Å [KO₁₂ cuboctahedron]", "Np": "6 O (2 at 2.05 and 4 at 2.07 Å) [NpO₆ octahedron]", "Pu1": "6 O (4 at 2.20 and 2 at 2.23 Å) [PuO₆ octahedron]", "Pu2": "6 O (2 at 2.08, 2 at 2.14 and 2 at 2.21 Å) [PuO₆ octahedron]", "O1 and O3": "2 Pu at 2.08 to 2.20 Å (176 to 177° apart) and 4 K at 2.94 to 3.10 Å", "O2 and O4": "1 Np at 2.05 to 2.07 Å, 1 Pu at 2.21 to 2.23 Å and 4 K at 2.92 to 3.13 Å"}, "shortest_distances_of_other_pairs_Å": {"K–Np": 3.7, "K–Pu": 3.7}, "lowest_mixture_of_other_formulas": [{"formula": "K2NpO4", "space_group": "I4/mmm", "share_of_atoms": 0.35, "formation_energy_eV_per_atom": -2.67, "structure_is_from": "the Materials Project"}, {"formula": "K2PuO4", "space_group": "I4/mmm", "share_of_atoms": 0.35, "formation_energy_eV_per_atom": -2.456, "structure_is_from": "the Materials Project"}, {"formula": "PuO2", "space_group": "Fm-3m", "share_of_atoms": 0.3, "formation_energy_eV_per_atom": -3.613, "structure_is_from": "the Materials Project"}], "energy_above_that_mixture_meV_per_atom": 41}, "structure": {"cell": {"a": 8.546, "b": 12.094, "c": 7.4, "beta": 125.11}, "sites": [["K", "2a", 0, 0, 0], ["K", "2b", 0, 0.5, 0], ["K", "4f", 0.25, 0.25, 0.5], ["Np", "2c", 0, 0, 0.5], ["Pu", "2d", 0, 0.5, 0.5], ["Pu", "4e", 0.25, 0.25, 0], ["O", "4g", 0, 0.2433, 0], ["O", "4i", 0.231, 0, 0.4829], ["O", "8j", 0.1219, 0.3714, 0.7578], ["O", "8j", 0.1286, 0.1212, 0.7418]], "relaxed_in": "r²SCAN+U (U = 1 eV on Np and 1 eV on Pu)", "before_relaxation": {"source": "a calculated one from the Alexandria database", "space_group": "Im-3m", "cell": {"a": 8.576}, "sites": [["K", "8c", 0.25, 0.25, 0.25], ["Np", "2a", 0, 0, 0], ["Pu", "6b", 0, 0.5, 0.5], ["O", "12d", 0.25, 0, 0.5], ["O", "12e", 0.2443, 0, 0]]}}, "notes_on_the_results": {"notes": ["The crystal's relaxation began in space group Im-3m with 20 atoms in the primitive cell, and didn't keep that symmetry.", "Through its 6 O, Np shares corners with 6 Pu. Through its 6 O, each Pu shares corners with 2 Np and 4 Pu (Pu–O–Pu 176 to 177°). That count leaves out K.", "In rougher runs, whose k-points may differ, another magnetic order lies only 0.4 meV per Np or Pu atom above the one that is given, and has a gap in r²SCAN+U that is about 0.3 eV narrower.", "Occupations of the f shells' natural orbitals, out of 1 for each spin, with U = 1 eV on Np and 1 eV on Pu: Np, majority 1.00, 0.36, 0.35 × 2, 0.15 × 2, 0.13 and minority 0.27, 0.24 × 2, 0.14 × 3, 0.00; Pu2, majority 0.98 × 3, 0.40, 0.30, 0.26, 0.04 and minority 0.23, 0.18, 0.16, 0.09, 0.07, 0.06, 0.00; Pu1, majority 0.98 × 2, 0.97 × 2, 0.17, 0.15, 0.10 and minority 0.13 × 2, 0.12, 0.05, 0.04 × 2, 0.00. These 5f orbitals are found without spin–orbit coupling, which would mix them, so the real states are combinations of them.", "The electrons with a U may settle in several states, and this is the lowest that a search found in this cell. The orbitals with a U have less symmetry than the starting structure, and the atoms were free to follow.", "Whether the band gap is direct is left open, since the calculated cell, of 40 atoms, is nearly 8 copies of a smaller one, whose bands it folds together.", "Its band edges weren't searched for again with spin–orbit coupling, so its gap with that may be too wide."]}, "run_times": {"relaxation_and_ground_state": ["The learned potential PET-OMat, first guess at the structure, which DFT may not use (20 atoms): 7 s on 4 vCPUs (Intel Xeon).", "r²SCAN+U single point, 12 runs (20 atoms, spin-polarised): from 55 s to 9.6 min (both of those: 3×3×3 k-mesh) on 4 vCPUs (Intel Xeon), summing to 39 min.", "r²SCAN+U single point, 20 runs (spin-polarised): from 31 s (20 atoms, 3×3×3 k-mesh) to 4.3 min (40 atoms, 16 k-points, light settings) on 16 vCPUs (Intel Xeon), summing to 43 min.", "r²SCAN+U search for the lowest filling of the orbitals, 3 runs (spin-polarised, light settings): from 57 s (40 atoms, 4 k-points) to 22 min (20 atoms, 8 k-points) on 4 vCPUs (Intel Xeon), summing to 41 min.", "r²SCAN+U relaxation, 8 runs (spin-polarised): from 3.2 min (20 atoms, 108 k-points, 2 steps) to 13 min (40 atoms, 16 k-points, 18 steps) on 16 vCPUs, summing to 50 min.", "r²SCAN+U relaxation, with its SCF unconverged (20 atoms, 60 k-points, spin-polarised, 25 steps): 36 min on 16 vCPUs (Intel Xeon).", "r²SCAN+U relaxation, unconverged (20 atoms, 60 k-points, spin-polarised, 30 steps): 89 min on 16 vCPUs (Intel Xeon).", "r²SCAN+U single point with band energies, 3 runs (40 atoms, spin-polarised): from 95 s (12 k-points, bands at 11 k-points) to 4.3 min (54 k-points, bands at 48 k-points) on 16 vCPUs (Intel Xeon), summing to 8.1 min.", "r²SCAN+U+SOC single point with band energies (40 atoms, 12 k-points, bands at 11 k-points): 33 min on 16 vCPUs (Intel Xeon).", "Together these used 74 vCPU-hours."]}}